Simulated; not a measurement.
{"formula": "RbBiS2", "space_group": "R-3m", "property": "lattice thermal conductivity", "of": {"temperature_K": 300}, "method": {"name": "the phonons' Boltzmann equation with three-phonon, four-phonon and isotope scattering, and wave-like tunnelling between branches, on forces from r²SCAN+rVV10", "program": "The DFT code, phono3py 4.13 and FourPhonon 1.3, with our own scripts for the force constants", "known_error": "In our test of r²SCAN near 300 K on 7 crystals with such strongly damped phonons, it was typically a factor of 1.4 from the measured value, and mostly too low."}, "notes": ["The crystal is taken as perfectly ordered, and any mixing of its elements on one kind of site, as in a solid solution, would usually lower the conductivity, and greatly if their masses differ widely.", "The conductivity is a mean over directions, for the perfect lattice as it is at 0 K, whether or not that survives to this temperature.", "The force constants were fitted to the forces in 108 randomly displaced supercells, with Born charges found by perturbation theory with r²SCAN.", "The strongest bonds set the cubic forces' share, which says little of a loosely held atom.", "The carriers' medians are weighted by the heat that each mode carries, and that of the free path needn't be the product of the other two. These medians follow whichever modes still carry the heat, so more scattering can raise them.", "Branches are counted from the lowest at each wavevector.", "The phonons' mesh has 3,969 wavevectors, and a listed mode's share of the heat is that of all its equivalent wavevectors together. The modes nearest Γ also stand for the longer waves that the mesh misses, so their shares, and those of the lowest frequencies, depend on the mesh. The four-phonon rates are sampled at random, so the lifetime and share of a mode that is scattered mostly that way can be far off.", "Tunnelling between branches is in the conductivity, and is left out of the shares of the heat and of the medians.", "The grains' walls are taken to scatter every phonon. The values by axis within one grain have the bulk crystal's tunnelling.", "Wavevectors q are in the reciprocal axes of the conventional cell.", "The vibrations are calculated without spin–orbit coupling, which can shift them with such heavy atoms.", "The remaining notes are on the crystal's structure and ground state.", "Without spin–orbit coupling, the gap in r²SCAN+rVV10 of a compound of Pb, Bi or Po can be far wider than the real one, as it is in PbTe and Bi₂Te₃.", "With spin–orbit coupling a gap in r²SCAN+rVV10 is usually too narrow, so it needn't be nearer the real one than the gap without."], "caution": "Some of these results are doubtful; see the notes after them.", "structure": {"cell": {"a": 4.131, "c": 23.009}, "sites": [["Rb", "3a", 0, 0, 0], ["Bi", "3b", 0, 0, 0.5], ["S", "6c", 0, 0, 0.2345]], "relaxed_in": "r²SCAN+rVV10", "starting_structure": "a calculated one from the Materials Project"}, "values": {"conductivity_W_per_m_K": 1.7, "conductivity_by_axis_W_per_m_K": {"a": 1.8, "b": 1.8, "c": 1.4}, "isotopically_pure_conductivity_W_per_m_K": 1.7, "conductivity_in_100_nm_grains_W_per_m_K": 1.3, "conductivity_by_axis_within_one_100_nm_grain_W_per_m_K": {"a": 1.5, "b": 1.5, "c": 1.0}, "frequency_below_which_heat_is_carried_in_100_nm_grains_cm-1": {"50%": 55, "90%": 134}, "percent_of_heat_by_the_lowest_three_branches_in_100_nm_grains": 69, "lattice_thermal_diffusivity_mm2_per_s": 1.2, "isochoric_heat_capacity_MJ_per_m3_K": 1.4, "heat_carriers": {"median_free_path_nm": 9.5, "median_speed_km_per_s": 1.7, "median_lifetime_ps": 6.2, "percent_of_heat_capacity_that_carries_half_the_heat": 2.6}, "frequency_below_which_heat_is_carried_cm-1": {"50%": 47, "90%": 104}, "percent_of_heat_by_frequency_cm-1": {"0 to 20": 21, "20 to 40": 23, "40 to 60": 22, "60 to 80": 19, "80 to 100": 4, "100 to 120": 2, "120 to 140": 2, "140 to 160": 2, "over 160": 5}, "percent_of_heat_by_branch": {"1": 15, "2": 32, "3": 28, "4": 9, "5": 4, "6": 3, "7 to 12": 9}, "modes_that_carry_the_most_heat": [{"branch": 3, "at": "q = (1/21, 0, 0)", "equivalent_wavevectors": 6, "frequency_cm-1": 18, "speed_km_per_s": 4.1, "lifetime_ps": 28, "percent_of_heat": 3.0}, {"branch": 3, "at": "q = (0, 0, 1/3)", "equivalent_wavevectors": 2, "frequency_cm-1": 18, "speed_km_per_s": 3.6, "lifetime_ps": 82, "percent_of_heat": 2.9}, {"branch": 2, "at": "q = (1/21, 0, 0)", "equivalent_wavevectors": 6, "frequency_cm-1": 10, "speed_km_per_s": 2.4, "lifetime_ps": 67, "percent_of_heat": 2.5}, {"branch": 1, "at": "q = (1/21, 0, 0)", "equivalent_wavevectors": 6, "frequency_cm-1": 10, "speed_km_per_s": 2.3, "lifetime_ps": 60, "percent_of_heat": 2.0}, {"branch": 2, "at": "q = (1/21, 0, 1/3)", "equivalent_wavevectors": 6, "frequency_cm-1": 14, "speed_km_per_s": 2.3, "lifetime_ps": 59, "percent_of_heat": 1.9}, {"branch": 1, "at": "q = (1/21, 0, 1/3)", "equivalent_wavevectors": 6, "frequency_cm-1": 12, "speed_km_per_s": 1.7, "lifetime_ps": 100, "percent_of_heat": 1.8}, {"branch": 3, "at": "q = (0, 1/21, 1/3)", "equivalent_wavevectors": 6, "frequency_cm-1": 23, "speed_km_per_s": 3.5, "lifetime_ps": 23, "percent_of_heat": 1.7}, {"branch": 1, "at": "q = (0, 1/21, 1/3)", "equivalent_wavevectors": 6, "frequency_cm-1": 15, "speed_km_per_s": 2.3, "lifetime_ps": 47, "percent_of_heat": 1.5}], "heat_capacity_weighted_anharmonic_linewidth_percent_of_frequency": 7.6, "cubic_forces_at_classical_thermal_displacements_percent_of_harmonic": 22, "four_phonon_percent_of_heat_carrying_phonons_scattering": 16, "tunnelling_percent_of_conductivity": 11}, "ground_state": {"method": "r²SCAN+rVV10", "program": "dft", "energy_above_hull_meV_per_atom": 0, "magnetic_order": "none"}, "notes_on_the_results": {"notes": ["The conductivity would be 20% higher without four-phonon scattering, and unchanged in the relaxation-time approximation.", "Our own correction for the longest sound waves, which phono3py's mesh samples poorly, gives 8% of the conductivity.", "Tunnelling isn't calculated again for the mean values without four-phonon scattering, with one isotope of each element and in grains, but is held at 0.19 W/(m K).", "By the fitted force constants, the lowest optical mode at Γ is 51 cm⁻¹, moving the atoms mostly perpendicular to c, with 56% of its kinetic energy on Rb and 38% on Bi; and the lowest mode of the waves that double the cell, at q = (0, 0, 3/2), is 27 cm⁻¹, moving the atoms mostly perpendicular to c, with 94% of its kinetic energy on Bi. Under 40 cm⁻¹ the fit can be off by tens of cm⁻¹, and can hide a weak instability.", "At 300 K its phonons are strongly damped. Heat then also shifts their frequencies, which is left out, and can change the value by a third or more.", "A separate calculation of its harmonic spectrum, by frozen waves, found no imaginary mode at its own wavevectors.", "The remaining notes are on the crystal's structure and ground state.", "Learned potentials relaxed some other structures of this formula and put them higher, and DFT didn't calculate them, so one may still be lower."]}, "run_times": {"this_property": ["Drawing of randomly displaced supercells: 1 s on 4 vCPUs (AMD EPYC).", "r²SCAN+rVV10 single point, 52 runs: from 8 s (24 atoms, 12 k-points) to 20 s (32 atoms, 24 k-points) on 16 vCPUs (AMD EPYC), summing to 9.6 min.", "r²SCAN+rVV10 single point, 60 runs: from 9 s (16 atoms, 2×2×2 k-mesh) to 25 s (28 atoms, 8 k-points) on 4 vCPUs (AMD EPYC), summing to 15 min.", "r²SCAN DFPT permittivity and Born charges with their ground state (4 atoms, 196 k-points, further k-points of its own for the field's response): 20 s on 4 vCPUs (AMD EPYC).", "phono3py and FourPhonon, phonon Boltzmann transport with three-phonon scattering and randomly sampled four-phonon processes, after a fit of force constants to given forces (4 atoms, 3,969 three-phonon q-points): 2.9 min on 16 vCPUs (Intel Xeon).", "Together these used 4.4 vCPU-hours."]}}